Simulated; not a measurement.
{"formula": "ZnGa2S4", "space_group": "P-42m", "property": "doping limits", "method": {"name": "r²SCAN supercells of the charged native defects, at one k-point, corrected for their size, and set against HSE06's band edges", "program": "VASP 6.6.1, with our DFT code for the band edges and the permittivity, and pydefect 0.10.1 for the correction", "known_error": "Where two crystals' limits differed by 0.75 eV or more, the one with the lower value had reached the higher measured carrier density in 26 of 26 p-type pairs, mostly against three oxides, and 36 of 47 n-type ones, and in wide gaps the limits can be too hopeful by 0.7 eV or more."}, "notes": ["The limits are from vacancies of Zn, Ga and S; interstitial Zn, Ga and S; the antisites S on Zn, S on Ga, Zn on S, Ga on S, Ga on Zn and Zn on Ga. Net charges are in brackets, with any spin. With its electrons paired, each is taken at its usual charges, or, if it has none, at growing charges of both signs, up to one that is too great for it, and beyond 4 only as far as its ions' full charges lead. Unpaired electrons are tried where one of those states has a level for them. A listed state needn't be the defect's stable one anywhere in the gap, and at a high charge may include carriers that the host traps beside it. The supercell has 56 atoms, and its images lie 10.8 Å apart. There, at one mean-value k-point, away from Γ, VASP relaxed 59 defect structures with PBEsol, and then, with r²SCAN, each defect's best at each charge that it held. A relaxation stops, often at its first step in the second functional, once it is predicted to gain under 4 meV more in the first or 8 meV in the second, and that gain is counted. One that runs out of steps may have up to 50 meV left. The size correction (after Kumagai and Oba) uses a static permittivity of 8.5 to 9.1 by axis.", "A limit is the Fermi level at which the first of these native defects costs nothing, and says nothing of whether a dopant dissolves or is shallow.", "The remaining notes are on the crystal's structure and ground state.", "A real form can lie above another if it is made at high pressure or temperature. DFT can also misrank two forms, as r²SCAN puts rutile above anatase, and hcp Co above bcc.", "The gap in r²SCAN is typically 20 to 30% too narrow, by our tests."], "caution": "The crystal's structure or ground state is in some doubt; see the notes after the results.", "structure": {"cell": {"a": 5.191, "c": 5.387}, "sites": [["Zn", "1a", 0, 0, 0], ["Ga", "2f", 0.5, 0, 0.5], ["S", "4n", 0.2621, 0.2621, 0.2453]], "relaxed_in": "r²SCAN", "starting_structure": "a calculated one from the Materials Project"}, "values": {"host_band_gap_eV": 3.17, "p_type_limit_above_valence_band_eV": 1.14, "n_type_limit_below_conduction_band_eV": 0.53, "growth_for_these_limits": "the best for each doping"}, "ground_state": {"method": "r²SCAN", "program": "our DFT code", "energy_above_hull_meV_per_atom": 9, "magnetic_order": "none"}, "notes_on_the_results": {"notes": ["Aligned by the mean electrostatic potential, HSE06's valence-band top lies 0.42 eV below r²SCAN's, and its conduction-band bottom 0.21 eV above r²SCAN's, whose gap is 2.55 eV with the supercell's settings. The chemical potentials are bounded by the crystal's competing phases, calculated in our DFT code with r²SCAN at 0 K. Any lower form of its own formula is ignored.", "p-type limit: 1.14 eV, counted from the valence-band top into the gap. With the Fermi level there, Ga on Zn (+) costs nothing. This is in the growth that favours p-type doping most, with chemical potentials, counted from the elements at 0 K, of −1.96 eV for Zn, −2.11 eV for Ga and 0.00 eV for S, in equilibrium with elemental S and solid ZnS from the Materials Project.", "In that growth, with the Fermi level at the valence-band top, the formation energies, in the order in which the donors would pin it, are −1.14 eV for Ga on Zn (+), −1.62 eV for interstitial Zn (2+), −1.51 eV for interstitial Ga (3+), 0.63 eV for S on Zn (3+, spin 1/2), 1.10 eV for Zn on S (4+), 1.18 eV for S on Zn (4+), 0.59 eV for the S vacancy (2+), 0.70 eV for interstitial Ga (2+, spin 1/2), 0.89 eV for S on Zn (2+), 2.28 eV for Ga on S (5+), 1.98 eV for Ga on S (4+, spin 1/2), 1.58 eV for Ga on S (3+), 1.79 eV for S on Ga (3+), 1.89 eV for Zn on S (3+, spin 1/2), 1.31 eV for S on Ga (2+, spin 1/2), 1.95 eV for Zn on S (2+), 1.10 eV for S on Zn (+, spin 1/2), 2.64 eV for Ga on S (2+, spin 1/2), 1.70 eV for S on Ga (+), 2.10 eV for the S vacancy (+, spin 1/2), 2.44 eV for interstitial Ga (+), 3.43 eV for Zn on S (+, spin 1/2) and 3.63 eV for Ga on S (+). Where a defect costs more at a greater charge, by these energies it never takes that charge with the Fermi level in the gap. Ga on Zn (+) has 4 S at 2.29 Å, where Zn had 4 S at 2.33 Å.", "n-type limit: 0.53 eV, counted from the conduction-band bottom into the gap. With the Fermi level there, Zn on Ga (−) costs nothing. This is in the growth that favours n-type doping most, with chemical potentials, counted from the elements at 0 K, of −1.16 eV for Zn, −0.60 eV for Ga and −0.95 eV for S, in equilibrium with solid Ga₂S₃ from the Materials Project and solid GaS from the Materials Project.", "In that growth, with the Fermi level at the conduction-band bottom, the formation energies, in the order in which the acceptors would pin it, are −0.53 eV for Zn on Ga (−), −1.01 eV for the Zn vacancy (2−), 0.16 eV for the Ga vacancy (3−), 1.09 eV for the S vacancy (2−), 1.24 eV for the Ga vacancy (2−, spin 1/2), 0.66 eV for the Zn vacancy (−, spin 1/2), 3.21 eV for Ga on S (3−), 2.42 eV for Ga on S (2−, spin 1/2), 3.04 eV for Zn on S (2−), 1.55 eV for the S vacancy (−, spin 1/2), 3.40 eV for interstitial S (2−), 1.91 eV for Ga on S (−), 2.19 eV for Ga on Zn (−), 3.07 eV for Zn on S (−, spin 1/2) and 3.66 eV for interstitial S (−, spin 1/2). Where a defect costs more at a greater charge, by these energies it never takes that charge with the Fermi level in the gap. Zn on Ga (−) has 4 S at 2.33 Å, where Ga had 4 S at 2.29 Å.", "HSE06 often falls short in a gap this wide. DD-RSH-CAM, a hybrid whose exact exchange follows the crystal's screening in r²SCAN, puts the band edges 3.8 eV apart, by our DFT code and without spin–orbit coupling. With its edges in place of HSE06's, the same defects would give a p-type limit of 1.45 eV and an n-type limit of 0.79 eV. In our tests on four oxides and nitrides, published n-type limits lay within about 0.2 eV of DD-RSH-CAM's, and three p-type ones between the two hybrids'.", "Zn on S (4−) and Zn on S (3−) are left out, since each doesn't hold that charge here, and gives electrons to the conduction band or to distant atoms. Whether a defect holds a charge was tested only in PBEsol or r²SCAN, so a state that is left out might be held with the Fermi level between r²SCAN's band edge and HSE06's. A hole or an electron in a wide orbital that is made of a band's own states is taken to move with that band's edge from r²SCAN to HSE06. The formation energies above include that change, which is 0.42 eV for Ga on Zn (−).", "The remaining notes are on the crystal's structure and ground state.", "The crystal lies 9 meV per atom above another structure of this formula, one from the Materials Project in space group I-4."]}, "run_times": {"this_property": ["Our DFT code, r²SCAN single point (7 atoms, 54 k-points): 8 s on 4 vCPUs (Intel Xeon).", "Our DFT code, HSE06 single point with band energies, 2 runs (7 atoms, 54 k-points): 19 s (bands at 1 k-point) and 43 s (bands at 4 k-points) on 16 vCPUs (Intel Xeon).", "Our DFT code, r²SCAN single point with band energies (7 atoms, 128 k-points, bands at 4 k-points): 9 s on 4 vCPUs (Intel Xeon).", "Our DFT code, r²SCAN DFPT Γ-point phonons, permittivity and Born charges with their ground state (7 atoms, 96 k-points, further k-points of its own for the field's response): 44 s on 4 vCPUs (AMD EPYC 9R45).", "pydefect, finite-size charge corrections, 97 runs: 2 to 4 s each on 4 vCPUs, summing to 3.5 min.", "Our DFT code, r²SCAN DFPT permittivity and Born charges with their ground state (7 atoms, 96 k-points, further k-points of its own for the field's response): 44 s on 4 vCPUs (AMD EPYC).", "Our DFT code, RPA@r²SCAN dielectric matrix at one q-point with its ground state (7 atoms, 4 k-points, 1,303 empty bands, 150 eV screening cutoff): 28 s on 16 vCPUs (Intel Xeon).", "Our DFT code, DD-RSH-CAM single point (7 atoms, 54 k-points): 18 s on 16 vCPUs (Intel Xeon).", "Our DFT code, DD-RSH-CAM's screened stand-in single point with band energies, 2 runs (7 atoms, 54 k-points): 24 s (bands at 1 k-point) and 25 s (bands at 4 k-points) on 16 vCPUs.", "Its runs, timed or not, include those on the perfect crystal, and any on an element, but not those behind its hull of competing phases."]}}